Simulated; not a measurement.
{"formula": "TiWCr2", "space_group": "Fm-3m", "property": "plasma frequency and Fermi velocity", "method": {"name": "r²SCAN", "program": "The DFT code and BoltzTraP2 26.3.1", "known_error": "In our tests on 28 metals, its plasma frequencies missed the measured ones by 13% in the median and were mostly too high, most of all in the magnets Fe and FeSn, at 1.7 and 2.6 times the measured."}, "notes": ["BoltzTraP2 interpolated the bands from 752 irreducible k-points. The sums over the Fermi surface are at 300 K, without spin–orbit coupling. The plasma frequency is Drude's, unscreened. All electrons are taken to have one mean free path λ, which isn't calculated. Correlations that make electrons heavier are left out.", "These are the figures of the magnetic order that is given, and can change much with that order.", "The remaining notes are on the crystal's structure and ground state.", "r²SCAN puts the magnetic metals Cr, Fe and Co too low in energy beside many of their compounds, so one that has been made can seem unstable, most of all where that element is among its competing phases.", "r²SCAN can give a metal moments that are too large, or that the real one lacks, and can choose the wrong order."], "values": {"plasma_frequency_eV": 5.59, "rms_fermi_velocity_1e5_m_per_s": 4.32, "resistivity_times_mean_free_path_1e-16_ohm_m2": 7.35, "spin_polarisation_of_current_percent": -56}, "structure": {"cell": {"a": 6.058}, "sites": [["Ti", "4a", 0, 0, 0], ["W", "4b", 0.5, 0.5, 0.5], ["Cr", "8c", 0.25, 0.25, 0.25]], "relaxed_in": "r²SCAN", "starting_structure": "a calculated one from the Alexandria database"}, "ground_state": {"method": "r²SCAN", "program": "dft", "energy_above_hull_meV_per_atom": 125, "magnetic_order": "ferromagnetic"}, "notes_on_the_results": {"notes": ["The mean plasma frequency is 2.62 eV for the majority spin and 4.93 eV for the minority spin, which add in squares. In these sums the two spins have 0.12 and 0.77 states per eV and atom, with root-mean-square velocities of 5.53 and 4.09 × 10⁵ m/s. With one relaxation time, the current's spin polarisation is 56%, in favour of the minority spin."]}, "run_times": {"this_property": ["r²SCAN single point with band energies, 6 runs (4 atoms, 16×16×16 k-mesh, spin-polarised): from 12 s (bands at 56 k-points) to 22 s (bands at 320 k-points) on 4 vCPUs (AMD EPYC), summing to 1.7 min.", "r²SCAN single point with band energies (4 atoms, 16×16×16 k-mesh, bands at 752 k-points, spin-polarised): 7 s on 16 vCPUs (AMD EPYC).", "BoltzTraP2, band interpolation and Boltzmann transport, 4 runs (4 atoms, 9 bands): from 16 s (56 irreducible k-points) to 26 s (752 irreducible k-points) on 4 vCPUs (Intel Xeon), summing to 80 s.", "Together these used 14 vCPU-minutes."]}}